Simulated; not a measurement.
{"formula": "Sm2Ti2O7", "space_group": "Fd-3m", "property": "electric field gradients and quadrupole couplings", "method": {"name": "r²SCAN", "program": "our DFT code", "known_error": "In our tests on 74 crystals, 83 quadrupole couplings of various elements lay typically 10% from the measured ones, and within 25% four times in five, though small ones can be far off."}, "notes": ["The gradients are for atoms at rest. Vzz is the tensor's principal value of largest size. A coupling is the size of eQVzz/h, for the isotope's tabulated quadrupole moment Q (Stone, IAEA, INDC(NDS)-0833, 2021). A site's number counts its element's sites in the structure's order.", "Any hyperfine field from the 4f moments of Sm is left out.", "The remaining notes are on the crystal's structure and ground state.", "A real form can lie above another if it is made at high pressure or temperature. DFT can also misrank two forms, as r²SCAN puts rutile above anatase, and hcp Co above bcc.", "Sm is calculated as trivalent, with its 4f electrons held in the core, so their moment and levels are left out. Its PAW file is pslibrary's, regenerated with an added f projector that was set by agreement with VASP.", "Sm's empty 4f level may really lie below the conduction band, and narrow the gap.", "The gap in r²SCAN is usually too narrow, unless a real 4f level lies inside it."], "values": {"sites": {"Sm": {"Vzz_1e21_V_per_m2": null}, "Ti": {"Vzz_1e21_V_per_m2": 3.37, "asymmetry": 0.0, "Vzz_axis": "along ⟨111⟩", "isotope": "49Ti", "quadrupole_coupling_size_MHz": 20.1, "highest_NQR_line_MHz": 4.31}, "O1": {"Vzz_1e21_V_per_m2": 0.0}, "O2": {"Vzz_1e21_V_per_m2": -1.05, "asymmetry": 0.35, "isotope": "17O", "quadrupole_coupling_size_MHz": 0.652, "highest_NQR_line_MHz": 0.191}}}, "structure": {"origin_choice": 2, "cell": {"a": 10.231}, "sites": [["Sm", "16c", 0, 0, 0], ["Ti", "16d", 0.5, 0.5, 0.5], ["O", "8a", 0.125, 0.125, 0.125], ["O", "48f", 0.4235, 0.125, 0.125]], "relaxed_in": "r²SCAN", "starting_structure": "a calculated one from the Materials Project"}, "ground_state": {"method": "r²SCAN", "program": "our DFT code", "energy_above_hull_meV_per_atom": 28, "magnetic_order_without_4f_moments": "none"}, "notes_on_the_results": {"notes": ["In 10²¹ V/m², Vzz comes out as −27.1 (asymmetry 0.00) at Sm. That isn't given as a value, since the 4f electrons are frozen as a round shell, which leaves out their own gradient.", "Among the atoms of Ti, Vzz lies along 4 different directions.", "The remaining notes are on the crystal's structure and ground state.", "The crystal lies 28 meV per atom above another structure of this formula, one built by analogy with a form of Tm₂Ti₂O₇, in space group P2_1."]}, "run_times": {"this_property": ["Our DFT code, r²SCAN single point with electric field gradients (22 atoms, 5×5×5 k-mesh): 10 s on 4 vCPUs (AMD EPYC)."]}}